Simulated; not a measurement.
{"formula": "Sn4As3", "space_group": "R-3m", "property": "the optical frequencies, with the atoms that move in each", "method": {"name": "lattice dynamics at Γ, starting from the crystal as relaxed in PBE", "program": "our DFT code", "run_in": "PBE", "as_run": ["Our DFT code calculated the vibrations at Γ by perturbation theory in PBE, for the relaxed crystal."], "in_general": "The harmonic frequencies at the zone centre of the primitive cell are calculated in the ground state's own method and magnetic order, for a metal or an insulator. They leave out the longitudinal shift, anharmonicity and the rest of the zone, so they can't show that a crystal is stable. Against 15 or more crystals' measurements, r²SCAN's and HSE06's highest frequency was typically 2 or 3% off, more if soft. Our DFT code gives the force constants, or VASP the forces on displaced atoms, from which our own scripts take them. The scripts impose the crystal's symmetry and the acoustic sum rule, and find the modes."}, "notes": ["Our DFT code calculated the vibrations at Γ by perturbation theory in PBE, for the relaxed crystal."], "values": {"lowest_optical_vibration_at_Γ_in_cm⁻¹": 42, "highest_vibration_at_Γ_without_the_longitudinal_shift_in_cm⁻¹": 162}, "structure": {"cell": {"a": 4.15, "c": 36.819}, "sites": [["Sn", "6c", 0, 0, 0.1349], ["Sn", "6c", 0, 0, 0.2893], ["As", "3a", 0, 0, 0], ["As", "6c", 0, 0, 0.4296]], "relaxed_in": "PBE", "starting_structure": "a calculated one from the Materials Project"}, "notes_on_the_results": {"notes": ["Optical vibrations at Γ in cm⁻¹, each with the element that has the largest share of its kinetic energy: 42 (×2, 79% Sn), 49 (×2, 71% Sn), 65 (71% Sn), 75 (63% Sn), 78 (×2, 94% Sn), 110 (×2, 77% As), 111 (74% As), 124 (86% Sn), 138 (×2, 65% As), 148 (×2, 70% As), 154 (51% Sn), 162 (65% As).", "Each element's frequency in cm⁻¹, if one of its atoms moved in every primitive cell, all in step, with the other atoms held, as a root mean square over sites and directions: Sn 89 and As 115. The root mean square of all the frequencies at Γ, with the three acoustic ones as zero, is 101 cm⁻¹."]}, "run_times": {"this_calculation": ["Our DFT code, PBE DFPT Γ-point phonons with their ground state (7 atoms, 675 k-points): 4.5 min on 16 vCPUs (AMD EPYC)."]}}